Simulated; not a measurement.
{"formula": "Na2Ag2NiCl6", "space_group": "C2/m", "property": "band gap", "method": {"name": "HSE06, without phonons or spin–orbit coupling", "program": "dft", "known_error": "In our tests on 44 magnetic insulators of 3d metals, HSE06 missed the measured gap, mostly an edge of absorption, by 0.7 eV on average, and was usually too wide."}, "notes": ["Whether the gap is direct is judged in the zone of the magnetic cell, which is twice as large as the crystal's primitive cell and folds its bands.", "Excitations within a partly filled d shell can absorb light far below this gap.", "The remaining notes are on the crystal's structure and ground state.", "r²SCAN+U+rVV10 can choose the wrong magnetic order, or give one to a crystal that really has none."], "caution": "The crystal's structure or ground state is in some doubt; see the notes after the results.", "structure": {"cell": {"a": 6.714, "b": 11.36, "c": 6.539, "beta": 109.95}, "sites": [["Na", "4g", 0, 0.335, 0], ["Ag", "4h", 0, 0.1788, 0.5], ["Ni", "2a", 0, 0, 0], ["Cl", "4i", 0.2171, 0, 0.777], ["Cl", "8j", 0.2278, 0.1527, 0.2373]], "relaxed_in": "r²SCAN+U+rVV10 (U = 2.4 eV on Ni)", "starting_structure": "a calculated one from the Alexandria database"}, "values": {"band_gap_eV": 3.58, "gap_type": "indirect", "least_direct_gap_eV": 3.63, "sizes_of_the_largest_moments_within_atomic_spheres_μB": {"Ni": 1.7}}, "ground_state": {"method": "r²SCAN+U+rVV10", "program": "dft", "energy_above_hull_meV_per_atom": 40, "band_gap_eV": 2.38, "magnetic_order": "antiferromagnetic"}, "notes_on_the_results": {"notes": ["The remaining notes are on the crystal's structure and ground state.", "The crystal's relaxation moved far from the starting structure."]}, "run_times": {"this_property": ["HSE06 single point with band energies (22 atoms, 18 k-points, bands at 8 k-points, spin-polarised): 1.8 min on 16 vCPUs (Intel Xeon)."]}}